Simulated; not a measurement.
{"subject": "A step of wet etching: the Si–Ge bond of SiH–Ge at a corner of a ten-atom cage cut from silicon and capped with H, as on a (111) face, with Si elsewhere, attacked in water by OH⁻, with 3 further water molecules", "context": "The cluster is a free molecule that stands for one site of SiGe, with no lattice to hold it. The etchant is met in TMAH, KOH and ammonia baths. Clusters and etchants are crossed systematically, so this needn't be a workable etch, and one step's rate isn't a film's etch rate.", "cluster_smiles": "[SiH2]1[SiH]2[SiH2][SiH]3[SiH2][SiH]1[SiH2][SiH:1]([SiH2]2)[GeH2:2]3", "etchant_smiles": "[OH-:3]", "numbered_atoms": "1 is the centre, 2 leaves it, and 3 or an atom like it attacks. Protons on N, O, S and halogens are free to move, so the names are of the starting forms.", "total_charge": -1, "method": {"search": "A learned potential (OrbMol-v2), with a correction for the solvent that we fitted to DFT, searched at random for the complexes, intermediates and saddles, with protons passing directly or by way of the other molecules. It kept only paths on which the named etchant breaks the named bond, though a water may bind the centre too, and which leave the cluster's other bonds whole. So an attack by another of the molecules, on another bond or on a capping group may be faster. Most of that search ran on a quicker network that we taught to copy the potential, which then refined the lowest. All structures are closed shells, so no path by way of radicals, or of the solid's own electrons and holes, was searched.", "structures_and_vibrations": "B3LYP-D4 in PySCF, in a C-PCM continuum of water with SMD's radii (but at least 2 Å for metals), then converged the lowest candidates, followed each saddle downhill to both its ends by relaxations in short steps, and gave the vibrations, by differences of its forces. Its basis is def2-SVP on H to F, and def2-TZVP on heavier atoms without the main groups' f functions, with diffuse functions on N, chalcogens and halogens. Every structure, vibration and energy here is from DFT or beyond. ", "energies": "Final energies are single points by PySCF, in the def2-TZVPD basis with density fitting, in SMD's continuum of water at 25 °C, with SMD18's radii for Br and I and at least 2 Å for each metal. Elements past Kr have def2's scalar-relativistic core potentials, and there is no other relativity, no spin–orbit coupling and no counterpoise correction. The second continuum is C-PCM, with 1.2 times the van der Waals radii (1.32 Å for H, and at least 2.4 Å for metals) and no surface tensions. The values in a vacuum are on the same structures. There most ions with two or more negative charges don't bind their last electrons, which only the basis holds in.", "charges_and_bond_orders": "Charges, Wiberg's bond orders (both in intrinsic atomic orbitals) and frontier levels are ωB97M-V's in SMD. Atoms are numbered by their lines in that point's own structure, and angles are in degrees.", "free_energies": "A free energy adds to each method's energy the zero-point and thermal terms of a rigid rotor and harmonic oscillator, with Grimme's free-rotor entropy for soft modes, at 1 mol/L. Each state is the lowest arrangement that was found for it, with no symmetry number or entropy of conformers, so values are for one bond. Changes of conformer and of hydrogen bonds, the moves of protons away from an intermediate's centre or within the reactants' and products' complexes, and a metal's uptake of water are all taken to be fast.", "barriers_and_rates": "The barrier is the largest rise in free energy along the path, from the separate reactants, their complex, or any intermediate that is reached before that rise's top. B3LYP-D4, with estimated thermal terms, judges which minima off the path are so reached. But where such a minimum seemed deep enough to raise the barrier, and its way in lay within about 30 kJ/mol of that top, ωB97M-V at 25 °C settles it for all methods. Every method's barrier is along the path that is lowest by ωB97M-V, which needn't be its own lowest. Rates are Eyring's, with no tunnelling or recrossing. The continuum is that of pure water at 25 °C at every temperature, which is a rough stand-in for a hot or concentrated bath, and its own entropy is counted in the energy. Bringing molecules together costs a gas's entropy here, so a barrier from the separate reactants probably grows too fast with temperature, by roughly 15 kJ/mol in 100 K, and these rates give no reliable activation energy."}, "known_errors": "These calculations missed their check against measurements, in every method. On 31 measured rates of molecules in water, ωB97M-V's barriers are 13 kJ/mol (17%) off on average, which is over a hundredfold in rate. It orders 49 of 53 clearly different pairs of molecules' rates rightly, but its differences are about as far off as the measured ones are large. Against 19 etch rates of Si, Ge and their compounds, each taken as one site's barrier, it's 27 kJ/mol (30%) off, and orders only 16 of 21 clear pairs rightly, so it doesn't predict selectivities. Its 22 activation energies are 30 kJ/mol (51%) too low on average. No molecule tested an oxidation, fluoride's attack on Si, or any bond of Si or Ge but Si–O, and nothing tested HfO₂, ZrO₂, a low-k film or any III–V compound but AlN. For bonds of Ge, ωB97M-V rightly makes SiGe slower than Si in TMAH, but with a barrier 40 kJ/mol (46%) too high. That of Ge in H₂O₂ is 57 (83%) too high, which wrongly makes it slower than Si there, though it really etches far faster. Water's own path also runs in such a bath, so a barrier above water's doesn't mean that this etchant slows the step. In our own tests, three new searches in place of the one, with an earlier and less thorough way of following them up, moved 102 barriers by 4 kJ/mol (6%) on average, 13 of them by over 10, and by at most 26. Converging and vibrating the structures again in a triple-zeta basis on every atom moved 21 smaller cases' barriers by 1.2 kJ/mol (1.4%) on average, and by at most 4. The forces leave out the grid's response. Adding it, on a finer grid, moved 34 structures' free energies by 0.3 kJ/mol on average (0.4% of a typical barrier), and by at most 3.", "separate_reactants": {"about": "The zero of every level is the cluster alone at 1 mol/L, and the etchant together with its waters at 1 mol/L, each in the continuum.", "cluster": {"centre": "Si8", "centre's_charge": 0.07, "centre's_neighbours": [{"atoms": "Si8–Ge10", "group": "GeH₂(Si), which leaves", "length_ang": 2.396, "bond_order": 0.99, "charge": 0.1}, {"atoms": "Si8–Si7", "group": "SiH₂(Si)", "length_ang": 2.346, "bond_order": 0.99, "charge": 0.24, "angle_from_the_leaving_atom": 109}, {"atoms": "Si8–Si9", "group": "SiH₂(Si)", "length_ang": 2.346, "bond_order": 0.99, "charge": 0.24, "angle_from_the_leaving_atom": 109}, {"atoms": "Si8–H22", "group": "H", "length_ang": 1.492, "bond_order": 0.96, "charge": -0.08, "angle_from_the_leaving_atom": 110}], "highest_filled_eV": -9.347, "lowest_empty_eV": 0.428}, "etchant_with_its_waters": {"molecules": "OH⁻ + 3 H₂O", "highest_filled_eV": -9.85}}, "mechanism": "direct: no adduct of the new group was found to lie on the path", "lowest_path_found": [{"point": "the reactants' complex", "molecules": "GeSi₉H₁₆ + OH⁻ + 3 H₂O", "free_energy_at_25_C_kJ_per_mol": {"ωB97M-V": 30.4, "PBE0-D3(BJ)": 31.2, "r²SCAN-D4": 30.2, "LC-ωPBE-D3(BJ)": 31.3, "ωB97M-V in C-PCM": 41.2}, "energy_without_thermal_terms_by_ωB97M-V_kJ_per_mol": -25.2, "centre": "Si8", "centre's_charge": 0.07, "centre's_neighbours": [{"atoms": "Si8–Ge10", "group": "GeH₂(Si), which leaves", "length_ang": 2.395, "bond_order": 0.99, "charge": 0.09}, {"atoms": "Si8–Si7", "group": "SiH₂(Si)", "length_ang": 2.348, "bond_order": 0.99, "charge": 0.24, "angle_from_the_leaving_atom": 108}, {"atoms": "Si8–Si9", "group": "SiH₂(Si)", "length_ang": 2.345, "bond_order": 0.99, "charge": 0.23, "angle_from_the_leaving_atom": 111}, {"atoms": "Si8–H26", "group": "H", "length_ang": 1.491, "bond_order": 0.95, "charge": -0.09, "angle_from_the_leaving_atom": 110}]}, {"point": "saddle 1", "what": "Between the two ends of its descents, Si8–O11 forms, Si8–Ge10 breaks and H34 moves from O11 to O13.", "unstable_mode_per_cm": "531i", "that_mode_mostly_changes": ["O13–H34", "O11–H34"], "free_energy_at_25_C_kJ_per_mol": {"ωB97M-V": 52.7, "PBE0-D3(BJ)": 55.1, "r²SCAN-D4": 49.7, "LC-ωPBE-D3(BJ)": 60.5, "ωB97M-V in C-PCM": 48.5}, "energy_without_thermal_terms_by_ωB97M-V_kJ_per_mol": -0.9, "centre": "Si8", "centre's_charge": 0.29, "centre's_neighbours": [{"atoms": "Si8–Ge10", "group": "GeH₂(Si), which leaves", "length_ang": 2.512, "bond_order": 0.79, "charge": -0.06}, {"atoms": "Si8–Si7", "group": "SiH₂(Si)", "length_ang": 2.343, "bond_order": 0.98, "charge": 0.22, "angle_from_the_leaving_atom": 95}, {"atoms": "Si8–Si9", "group": "SiH₂(Si)", "length_ang": 2.342, "bond_order": 0.98, "charge": 0.23, "angle_from_the_leaving_atom": 94}, {"atoms": "Si8–O11", "group": "OH₂", "length_ang": 2.204, "bond_order": 0.21, "charge": -0.84, "hydrogen_bonds_accepted": 0, "angle_from_the_leaving_atom": 175}, {"atoms": "Si8–H26", "group": "H", "length_ang": 1.487, "bond_order": 0.93, "charge": -0.12, "angle_from_the_leaving_atom": 93}], "other_changing_bonds": [{"atoms": "O11–H34", "length_ang": 1.153, "bond_order": 0.49}, {"atoms": "O13–H34", "length_ang": 1.279, "bond_order": 0.37}]}, {"point": "intermediate 1", "what": "an intermediate with the bond broken and a new group on the centre", "molecules": "GeSi₉H₁₇O⁻ + 3 H₂O", "free_energy_at_25_C_kJ_per_mol": {"ωB97M-V": 5.1, "PBE0-D3(BJ)": 14.7, "r²SCAN-D4": 13.2, "LC-ωPBE-D3(BJ)": 31.6, "ωB97M-V in C-PCM": -2.7}, "energy_without_thermal_terms_by_ωB97M-V_kJ_per_mol": -61.6, "centre": "Si8", "centre's_charge": 0.62, "centre's_neighbours": [{"atoms": "Si8–Ge10", "group": "GeH₂(Si), which leaves", "length_ang": 3.133, "bond_order": 0.23, "charge": -0.33}, {"atoms": "Si8–Si7", "group": "SiH₂(Si)", "length_ang": 2.341, "bond_order": 0.98, "charge": 0.2, "angle_from_the_leaving_atom": 78}, {"atoms": "Si8–Si9", "group": "SiH₂(Si)", "length_ang": 2.347, "bond_order": 0.96, "charge": 0.17, "angle_from_the_leaving_atom": 77}, {"atoms": "Si8–O12", "group": "OH", "length_ang": 1.715, "bond_order": 0.62, "charge": -0.91, "hydrogen_bonds_accepted": 1, "angle_from_the_leaving_atom": 177}, {"atoms": "Si8–H26", "group": "H", "length_ang": 1.49, "bond_order": 0.9, "charge": -0.15, "angle_from_the_leaving_atom": 75}], "imaginary_modes_counted_as_real_per_cm": ["15i", "13i"]}, {"point": "saddle 2", "what": "Between the two ends of its descents, H32 moves from O12 to Ge10.", "unstable_mode_per_cm": "1429i", "that_mode_mostly_changes": ["O12–H32", "Ge10–H32"], "free_energy_at_25_C_kJ_per_mol": {"ωB97M-V": 41.8, "PBE0-D3(BJ)": 46.3, "r²SCAN-D4": 30.2, "LC-ωPBE-D3(BJ)": 62.5, "ωB97M-V in C-PCM": 33.8}, "energy_without_thermal_terms_by_ωB97M-V_kJ_per_mol": -10.7, "centre": "Si8", "centre's_charge": 0.71, "centre's_neighbours": [{"atoms": "Si8–Ge10", "group": "GeH₃(Si), which leaves", "length_ang": 4.121, "bond_order": 0, "charge": -0.16}, {"atoms": "Si8–Si7", "group": "SiH₂(Si)", "length_ang": 2.355, "bond_order": 0.94, "charge": 0.17, "angle_from_the_leaving_atom": 108}, {"atoms": "Si8–Si9", "group": "SiH₂(Si)", "length_ang": 2.372, "bond_order": 0.94, "charge": 0.16, "angle_from_the_leaving_atom": 78}, {"atoms": "Si8–O12", "group": "O", "length_ang": 1.642, "bond_order": 0.82, "charge": -0.94, "hydrogen_bonds_accepted": 3, "angle_from_the_leaving_atom": 41}, {"atoms": "Si8–H26", "group": "H", "length_ang": 1.497, "bond_order": 0.9, "charge": -0.15, "angle_from_the_leaving_atom": 140}], "other_changing_bonds": [{"atoms": "Ge10–H32", "length_ang": 1.796, "bond_order": 0.58}, {"atoms": "O12–H32", "length_ang": 1.279, "bond_order": 0.35}]}, {"point": "the products' complex", "molecules": "GeSi₉H₁₇O⁻ + 3 H₂O", "free_energy_at_25_C_kJ_per_mol": {"ωB97M-V": -36.0, "PBE0-D3(BJ)": -16.9, "r²SCAN-D4": -31.2, "LC-ωPBE-D3(BJ)": -23.6, "ωB97M-V in C-PCM": -33.3}, "energy_without_thermal_terms_by_ωB97M-V_kJ_per_mol": -87.6, "centre": "Si8", "centre's_charge": 0.75, "centre's_neighbours": [{"atoms": "Si8–Ge10", "group": "GeH₃(Si), which leaves", "length_ang": 5.091, "bond_order": 0, "charge": 0.24}, {"atoms": "Si8–Si7", "group": "SiH₂(Si)", "length_ang": 2.364, "bond_order": 0.93, "charge": 0.15}, {"atoms": "Si8–Si9", "group": "SiH₂(Si)", "length_ang": 2.364, "bond_order": 0.93, "charge": 0.15}, {"atoms": "Si8–O11", "group": "O", "length_ang": 1.619, "bond_order": 0.9, "charge": -1.02, "hydrogen_bonds_accepted": 3}, {"atoms": "Si8–H26", "group": "H", "length_ang": 1.503, "bond_order": 0.88, "charge": -0.18}]}], "barrier": {"at_25_C_kJ_per_mol": {"ωB97M-V": 52.7, "PBE0-D3(BJ)": 55.1, "r²SCAN-D4": 49.7, "LC-ωPBE-D3(BJ)": 62.5, "ωB97M-V in C-PCM": 48.5}, "range_over_the_methods_kJ_per_mol": 14.0, "that_range_as_percent_of_ωB97M-V's_barrier": 27, "by_ωB97M-V_it_runs": "from the separate reactants to saddle 1", "its_parts_by_ωB97M-V_kJ_per_mol": {"energy_in_a_vacuum": -87.9, "the_continuum": 87.0, "zero_point_energy": -0.5, "thermal_enthalpy": 0.4, "minus_T_times_entropy": 53.6}, "the_same_rise_by_the_structures'_B3LYP-D4_kJ_per_mol": 65.9}, "rates": [{"celsius": 25, "barrier_by_ωB97M-V_kJ_per_mol": 52.7, "log10_of_the_rate_per_second_with_1_mol_per_L_of_etchant": {"ωB97M-V": 3.6, "PBE0-D3(BJ)": 3.1, "r²SCAN-D4": 4.1, "LC-ωPBE-D3(BJ)": 1.9, "ωB97M-V in C-PCM": 4.3}, "log10_of_the_dilute_rate_constant_from_the_separate_reactants_by_ωB97M-V_L_per_mol_s": 3.6}, {"celsius": 80, "barrier_by_ωB97M-V_kJ_per_mol": 62.9, "log10_of_the_rate_per_second_with_1_mol_per_L_of_etchant": {"ωB97M-V": 3.6, "PBE0-D3(BJ)": 3.2, "r²SCAN-D4": 4.0, "LC-ωPBE-D3(BJ)": 2.1, "ωB97M-V in C-PCM": 4.2}}], "another_path": {"mechanism": "associative: the centre takes a new group, and the bond breaks afterwards", "points": ["the reactants' complex", {"point": "saddle 3", "what": "Between the two ends of its descents, Si8–O11 forms.", "unstable_mode_per_cm": "102i", "that_mode_mostly_changes": ["Si8–O11"], "free_energy_at_25_C_kJ_per_mol": {"ωB97M-V": 53.1, "PBE0-D3(BJ)": 58.2, "r²SCAN-D4": 53.8, "LC-ωPBE-D3(BJ)": 59.3, "ωB97M-V in C-PCM": 53.8}, "energy_without_thermal_terms_by_ωB97M-V_kJ_per_mol": -8.0, "centre": "Si8", "centre's_charge": 0.19, "centre's_neighbours": [{"atoms": "Si8–Ge10", "group": "GeH₂(Si), which leaves", "length_ang": 2.448, "bond_order": 0.89, "charge": 0.01}, {"atoms": "Si8–Si7", "group": "SiH₂(Si)", "length_ang": 2.338, "bond_order": 0.99, "charge": 0.24, "angle_from_the_leaving_atom": 99}, {"atoms": "Si8–Si9", "group": "SiH₂(Si)", "length_ang": 2.338, "bond_order": 0.99, "charge": 0.24, "angle_from_the_leaving_atom": 100}, {"atoms": "Si8–O11", "group": "OH", "length_ang": 2.615, "bond_order": 0.1, "charge": -0.93, "hydrogen_bonds_accepted": 2, "angle_from_the_leaving_atom": 176}, {"atoms": "Si8–H26", "group": "H", "length_ang": 1.484, "bond_order": 0.94, "charge": -0.1, "angle_from_the_leaving_atom": 100}]}, {"point": "intermediate 2", "what": "an adduct", "molecules": "GeSi₉H₁₇O⁻ + 3 H₂O", "free_energy_at_25_C_kJ_per_mol": {"ωB97M-V": 14.6, "PBE0-D3(BJ)": 23.6, "r²SCAN-D4": 22.6, "LC-ωPBE-D3(BJ)": 38.2, "ωB97M-V in C-PCM": 8.6}, "energy_without_thermal_terms_by_ωB97M-V_kJ_per_mol": -56.6, "centre": "Si8", "centre's_charge": 0.56, "centre's_neighbours": [{"atoms": "Si8–Ge10", "group": "GeH₂(Si), which leaves", "length_ang": 2.959, "bond_order": 0.35, "charge": -0.28}, {"atoms": "Si8–Si7", "group": "SiH₂(Si)", "length_ang": 2.342, "bond_order": 0.97, "charge": 0.2, "angle_from_the_leaving_atom": 81}, {"atoms": "Si8–Si9", "group": "SiH₂(Si)", "length_ang": 2.339, "bond_order": 0.98, "charge": 0.2, "angle_from_the_leaving_atom": 81}, {"atoms": "Si8–O11", "group": "OH", "length_ang": 1.768, "bond_order": 0.54, "charge": -0.86, "hydrogen_bonds_accepted": 2, "angle_from_the_leaving_atom": 177}, {"atoms": "Si8–H26", "group": "H", "length_ang": 1.488, "bond_order": 0.91, "charge": -0.14, "angle_from_the_leaving_atom": 77}]}, {"point": "held point 1", "what": "No lower saddle was found for this part, in which Si8–Ge10 breaks. In its place this is the structure relaxed with Si8–Ge10 held apart, from which DFT falls to the bonded side when it's let go.", "force_left_on_that_bond_eV_per_ang": 0.11, "free_energy_at_25_C_kJ_per_mol": {"ωB97M-V": 35.0, "PBE0-D3(BJ)": 54.5, "r²SCAN-D4": 47.8, "LC-ωPBE-D3(BJ)": 69.2, "ωB97M-V in C-PCM": 34.8}, "energy_without_thermal_terms_by_ωB97M-V_kJ_per_mol": -24.8, "centre": "Si8", "centre's_charge": 0.67, "centre's_neighbours": [{"atoms": "Si8–Ge10", "group": "GeH₂(Si), which leaves", "length_ang": 4.706, "bond_order": 0, "charge": -0.47}, {"atoms": "Si8–Si7", "group": "SiH₂(Si)", "length_ang": 2.35, "bond_order": 0.98, "charge": 0.2, "angle_from_the_leaving_atom": 67}, {"atoms": "Si8–Si9", "group": "SiH₂(Si)", "length_ang": 2.356, "bond_order": 0.97, "charge": 0.2, "angle_from_the_leaving_atom": 68}, {"atoms": "Si8–O14", "group": "OH", "length_ang": 1.699, "bond_order": 0.7, "charge": -0.85, "hydrogen_bonds_accepted": 2, "angle_from_the_leaving_atom": 164}, {"atoms": "Si8–H26", "group": "H", "length_ang": 1.492, "bond_order": 0.91, "charge": -0.14, "angle_from_the_leaving_atom": 88}]}, "intermediate 1", "saddle 2", "the products' complex"], "barrier_at_25_C_kJ_per_mol": {"ωB97M-V": 53.1, "PBE0-D3(BJ)": 58.2, "r²SCAN-D4": 53.8, "LC-ωPBE-D3(BJ)": 69.2, "ωB97M-V in C-PCM": 53.8}}, "net_reaction": {"about": "That bond's reaction with the neutral reagent, between separate molecules in the continuum with no explicit water, each at 1 mol/L but for water, which is pure. Against eight measured equilibria, ωB97M-V's net reactions are 28 kJ/mol (109%) too favourable for the four in which HF replaces a borate's OH, and 6 (47%) off on average for the rest.", "smiles": "O + [SiH2]1[SiH]2[SiH2][SiH]3[SiH2][SiH]1[SiH2][SiH]([SiH2]2)[GeH2]3 >> O[SiH]1[SiH2][SiH]2[SiH2][SiH]([GeH3])[SiH2][SiH]([SiH2]1)[SiH2]2", "free_energy_at_25_C_kJ_per_mol": {"ωB97M-V": -10.4, "PBE0-D3(BJ)": 3.9, "r²SCAN-D4": -9.1, "LC-ωPBE-D3(BJ)": 1.2, "ωB97M-V in C-PCM": -13.1}, "energy_without_thermal_terms_by_ωB97M-V_kJ_per_mol": -27.6}, "starts_in_the_search": 9074, "series": ["MH–M′ in a ten-atom cage, as on a (111) face, in which what changes is the elements", "SiH–Ge at a corner of a ten-atom cage cut from silicon and capped with H, as on a (111) face, with Si elsewhere with each etchant"], "structures_ang": {"the separate cluster": ["Si -1.157 -1.137 -2.160", "Si 0.671 -2.024 -0.984", "Si 0.040 -2.414 1.244", "Si -0.646 -0.408 2.247", "Si -2.456 0.486 1.051", "Si -1.829 0.885 -1.177", "Si -0.043 2.409 -1.254", "Si 1.802 1.543 -0.092", "Si 2.450 -0.494 -1.059", "Ge 1.169 1.155 2.187", "H -0.777 -0.907 -3.582", "H -2.287 -2.108 -2.142", "H 1.094 -3.309 -1.613", "H 1.189 -2.989 1.999", "H -1.069 -3.408 1.279", "H -1.052 -0.662 3.660", "H -2.900 1.759 1.685", "H -3.605 -0.462 1.080", "H -2.992 1.444 -1.928", "H 0.325 2.670 -2.674", "H -0.459 3.704 -0.647", "H 2.934 2.512 -0.148", "H 3.623 -1.048 -0.326", "H 2.860 -0.278 -2.475", "H 0.742 2.484 2.850", "H 2.373 0.596 2.980"], "the reactants' complex": ["Si -1.851 -3.466 0.447", "Si -2.185 -1.519 -0.820", "Si -0.681 -1.503 -2.623", "Si 1.527 -1.592 -1.836", "Si 1.831 -3.519 -0.535", "Si 0.343 -3.498 1.280", "Si 0.706 -1.591 2.600", "Si 0.372 0.361 1.339", "Si -1.839 0.350 0.558", "Ge 1.942 0.332 -0.470", "O -1.625 4.017 1.735", "O -0.005 4.287 -0.290", "O 2.252 3.897 0.974", "O -0.593 2.874 -2.415", "H -2.084 -4.671 -0.399", "H -2.824 -3.506 1.574", "H -3.583 -1.500 -1.342", "H -0.876 -0.269 -3.434", "H -0.955 -2.674 -3.504", "H 2.472 -1.608 -2.990", "H 3.235 -3.573 -0.039", "H 1.593 -4.739 -1.357", "H 0.548 -4.723 2.107", "H 2.096 -1.615 3.137", "H -0.228 -1.613 3.762", "H 0.607 1.548 2.210", "H -2.157 1.593 -0.189", "H -2.764 0.268 1.725", "H 1.848 1.611 -1.326", "H 3.375 0.259 0.108", "H -1.016 4.124 0.925", "H -2.438 3.627 1.384", "H 1.375 4.044 0.480", "H -0.019 5.218 -0.555", "H 2.026 3.295 1.699", "H -0.353 3.416 -1.587", "H -0.076 2.060 -2.334"], "saddle 1": ["Si 2.307 0.229 0.515", "Si 0.662 0.270 2.186", "Si 0.278 2.507 2.787", "Si -0.553 3.648 0.916", "Si 1.179 3.684 -0.660", "Si 1.601 1.478 -1.340", "Si -0.350 0.574 -2.293", "Si -1.961 0.029 -0.681", "Si -1.385 -0.651 1.485", "Ge -2.395 2.412 -0.019", "O -1.753 -2.093 -1.238", "O 0.569 -5.407 -2.134", "O 0.477 -3.024 -0.971", "O 1.213 -3.753 1.477", "H 3.555 0.836 1.060", "H 2.635 -1.165 0.109", "H 1.151 -0.490 3.376", "H -0.707 2.545 3.906", "H 1.537 3.133 3.285", "H -0.902 5.048 1.305", "H 0.791 4.494 -1.851", "H 2.421 4.291 -0.099", "H 2.683 1.471 -2.371", "H -0.921 1.615 -3.198", "H 0.037 -0.576 -3.157", "H -3.354 -0.187 -1.152", "H -1.342 -2.128 1.669", "H -2.428 -0.137 2.421", "H -2.892 3.294 -1.209", "H -3.543 2.547 1.032", "H -2.019 -2.229 -2.161", "H 0.931 -6.002 -1.462", "H 0.556 -4.502 -1.695", "H -0.688 -2.521 -1.136", "H 1.129 -2.416 -1.347", "H 0.925 -3.446 0.565", "H 0.556 -3.377 2.080"], "intermediate 1": ["Si 0.154 -0.402 -2.541", "Si -0.818 -1.827 -0.956", "Si -3.152 -1.677 -1.158", "Si -3.803 0.509 -0.626", "Si -2.908 1.852 -2.322", "Si -0.565 1.794 -2.157", "Si 0.251 2.553 -0.086", "Si 0.564 0.945 1.586", "Si -0.045 -1.288 1.200", "Ge -2.558 1.099 1.372", "O 3.434 -0.937 3.362", "O 2.275 0.938 1.718", "O 4.183 -2.316 1.094", "O 3.722 -0.039 -0.367", "H 1.644 -0.480 -2.472", "H -0.229 -0.831 -3.917", "H -0.384 -3.227 -1.254", "H -3.767 -2.660 -0.217", "H -3.544 -2.113 -2.532", "H -5.300 0.585 -0.710", "H -3.352 3.270 -2.171", "H -3.295 1.436 -3.703", "H 0.025 2.673 -3.214", "H 1.576 3.185 -0.394", "H -0.608 3.669 0.403", "H 0.097 1.407 2.923", "H -1.036 -1.767 2.205", "H 1.161 -2.157 1.403", "H -3.388 0.253 2.434", "H -3.243 2.506 1.665", "H 2.766 -1.449 3.843", "H 2.654 0.310 2.382", "H 3.162 0.390 0.331", "H 4.020 -1.552 0.485", "H 3.475 -2.946 0.892", "H 3.712 -1.521 2.613", "H 3.122 -0.186 -1.114"], "saddle 3": ["Si 2.605 -0.100 0.431", "Si 1.168 0.255 2.250", "Si 0.960 2.564 2.610", "Si 0.019 3.541 0.700", "Si 1.521 3.213 -1.071", "Si 1.726 0.912 -1.493", "Si -0.407 0.111 -2.073", "Si -1.810 0.018 -0.206", "Si -0.943 -0.698 1.845", "Ge -2.048 2.416 0.227", "O -1.744 -2.553 -0.679", "O -3.749 -3.127 0.849", "O 0.613 -3.489 -0.545", "O 2.214 -2.936 -2.672", "H 3.934 0.508 0.727", "H 2.821 -1.558 0.224", "H 1.757 -0.382 3.466", "H 0.089 2.805 3.796", "H 2.296 3.153 2.911", "H -0.178 5.005 0.925", "H 1.025 3.896 -2.301", "H 2.852 3.800 -0.742", "H 2.659 0.702 -2.639", "H -0.982 1.110 -3.023", "H -0.282 -1.165 -2.825", "H -3.226 -0.331 -0.481", "H -0.824 -2.172 1.983", "H -1.859 -0.227 2.925", "H -2.699 3.150 -0.979", "H -2.989 2.701 1.431", "H -2.016 -2.587 -1.607", "H -3.558 -4.000 1.220", "H -2.952 -2.918 0.242", "H 1.001 -3.142 0.272", "H -0.351 -3.091 -0.592", "H 1.744 -2.281 -3.209", "H 1.612 -3.101 -1.899"], "intermediate 2": ["Si 2.641 -0.176 0.329", "Si 1.081 0.242 2.025", "Si 1.156 2.523 2.579", "Si 0.507 3.755 0.697", "Si 2.195 3.412 -0.888", "Si 2.152 1.155 -1.535", "Si 0.077 0.534 -2.454", "Si -1.532 -0.223 -0.931", "Si -1.056 -0.468 1.347", "Ge -1.464 2.634 -0.162", "O -1.665 -1.935 -1.352", "O -3.300 -3.582 0.138", "O -1.045 -5.086 0.945", "O 0.494 -3.572 -0.863", "H 4.018 0.120 0.820", "H 2.622 -1.621 -0.045", "H 1.456 -0.572 3.222", "H 0.223 2.761 3.720", "H 2.526 2.852 3.074", "H 0.483 5.209 1.062", "H 1.968 4.252 -2.101", "H 3.563 3.747 -0.391", "H 3.198 0.916 -2.577", "H -0.453 1.675 -3.254", "H 0.375 -0.547 -3.450", "H -2.914 0.231 -1.244", "H -1.153 -1.906 1.751", "H -2.085 0.244 2.157", "H -1.881 3.647 -1.311", "H -2.526 3.080 0.930", "H -1.903 -2.110 -2.277", "H -3.669 -3.044 0.854", "H -2.751 -2.953 -0.392", "H -1.890 -4.623 0.756", "H -0.404 -4.609 0.374", "H 1.200 -3.017 -0.498", "H -0.247 -2.946 -1.055"], "held point 1": ["Si -0.910 -2.244 0.590", "Si -1.149 -2.001 -1.729", "Si 0.714 -2.966 -2.786", "Si 2.756 -1.974 -2.184", "Si 2.872 -2.167 0.154", "Si 1.062 -1.171 1.273", "Si 0.961 1.142 0.842", "Si -0.863 1.743 -0.513", "Si -1.432 0.274 -2.264", "Ge 2.896 0.342 -2.973", "O -2.013 4.240 2.093", "O -1.175 2.868 4.420", "O -2.318 0.647 3.135", "O -2.166 1.812 0.575", "H -2.095 -1.694 1.305", "H -0.819 -3.693 0.931", "H -2.387 -2.716 -2.164", "H 0.493 -2.865 -4.261", "H 0.667 -4.425 -2.462", "H 3.782 -2.967 -2.661", "H 4.122 -1.534 0.672", "H 2.918 -3.594 0.599", "H 1.224 -1.349 2.747", "H 2.221 1.613 0.208", "H 0.801 1.876 2.129", "H -0.660 3.113 -1.068", "H -2.882 0.516 -2.528", "H -0.688 0.639 -3.498", "H 3.204 -0.129 -4.479", "H 4.451 0.455 -2.581", "H -1.344 4.767 1.629", "H -1.391 3.470 3.676", "H -1.503 2.004 4.089", "H -1.925 -0.238 3.116", "H -2.257 0.972 2.212", "H -3.063 1.810 0.201", "H -2.104 3.426 1.554"]}, "run_times": ["search by a learned potential (OrbMol-v2) plus a model of solvation (37 atoms): 1,148 s on 32 vCPUs (AMD EPYC).", "convergence of saddles, with the descents to their ends, by B3LYP-D4 in C-PCM water, in PySCF, 4 runs (37 atoms): 982 to 2,860 s each on 16 vCPUs (AMD EPYC).", "relaxation of the lowest candidates by B3LYP-D4 in C-PCM water, in PySCF, 6 runs (26 to 37 atoms): 74 to 1,837 s each on 16 vCPUs (AMD EPYC, Intel Xeon).", "vibrations by B3LYP-D4 in C-PCM water, in PySCF, 20 runs (26 to 37 atoms): 820 to 1,673 s each on 32 vCPUs (AMD EPYC, Intel Xeon).", "def2-TZVPD single points in PySCF, in four functionals in SMD water, and in ωB97M-V also in C-PCM and a vacuum, 9 runs (37 atoms): 795 to 2,890 s each on 16 vCPUs (AMD EPYC, Intel Xeon).", "search by a learned potential (OrbMol-v2) plus a model of solvation, 3 runs (11 to 29 atoms): 41 to 298 s each on 16 vCPUs (AMD EPYC).", "relaxation of the lowest candidates by B3LYP-D4 in C-PCM water, in PySCF, 2 runs (3 to 11 atoms): 17 to 108 s each on 4 vCPUs (AMD EPYC).", "vibrations by B3LYP-D4 in C-PCM water, in PySCF, 2 runs (3 to 11 atoms): 7 to 101 s each on 4 vCPUs (AMD EPYC).", "search by a learned potential (OrbMol-v2) plus a model of solvation (3 atoms): 10 s on 4 vCPUs (AMD EPYC).", "def2-TZVPD single points in PySCF, in four functionals in SMD water, and in ωB97M-V also in C-PCM and a vacuum, 2 runs (26 to 29 atoms): 373 to 489 s each on 8 vCPUs (AMD EPYC).", "def2-TZVPD single points in PySCF, in four functionals in SMD water, and in ωB97M-V also in C-PCM and a vacuum, 2 runs (3 to 11 atoms): 18 to 74 s each on 4 vCPUs (AMD EPYC)."]}